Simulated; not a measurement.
{"material": "amorphous SiO₂/largely crystalline HfO₂ with an oxide layer of 50% Dy and 50% Zr, at 10.9×10¹⁴ cations/cm²", "family": "thinner and thicker dipole layers between amorphous silica and largely crystalline hafnia", "design": {"dopant": "Dy", "codopant": "Zr", "share": 50, "cations": 12}, "added_cations_1e14_per_cm2": {"Dy": 5.44, "Zr": 5.44}, "method": "Learned potentials made this structure. NEP89 quenched the two films, and PET-MAD relaxed them, and then, with every mass set to 25 u, melted the middle of the stack at 5000 K, held it at 3200 K for 4.5 ps, cooled it to 1400 K in 9 ps and then to 100 K, and relaxed it. r²SCAN in our DFT code at 500 eV (PAW, Γ point, dipole correction) then relaxed it for up to 12 steps, towards 0.12 eV/Å. Atoms tagged 0 stayed where the potentials put them, and those tagged 2 moved as one body. The undoped stacks' and crystalline oxides' values were calculated beforehand in our DFT code, with the same PAW files. A threshold shift is the vacuum step of a blank, which is the same stack with a layer of HfO₂, less this stack's. The learned potential is poor for open 4f shells, so it melted Y in place of Dy, and only the DFT relaxation tells the two apart. There Dy is trivalent, with its 4f electrons held in the core, so their levels are left out of the gap. The blank's layer has as many cations as this one. What HSE06 adds to the blank is taken from a blank with eight. No cell was tested for whether bonds still join the silica to the hafnia.", "check_against_measurements": "At this dose the method failed its check. With La, Al and Y, mean shifts from the blank were 0.37 V off, where predicting no shift gives 0.29, though the three came out in the measured order. From the stack with no layer, which wasn't the check's zero, they were 0.20 V off. The measured values were interpolated or scaled from other doses, and the other elements and quantities are unchecked at this one. Measured with Dy alone, in other stacks: about −0.25 V from a 1 nm cap, of which an unknown share reached the interface (Van Elshocht et al., Journal of Vacuum Science and Technology B 27, 209, 2009). No measured shift was compared for Zr.", "limits": "There is no silicon channel, gate metal or fixed charge, and the layer was put at the interface by hand. The potentials have no explicit long-range electrostatics. PET-MAD's energies favour large dipoles more than r²SCAN's do, so it probably exaggerates differences between layers. The slab's free faces can set its gap. The melt's height is fixed by an assumed volume for each oxide, which the added thickness mostly repeats.", "note": "This is one small glass. Its step scatters from glass to glass by 0.6 to 1.2 V, depending on the layer, so only the mean of many is a prediction. A state's shares are as our DFT code divides it among the atoms, and another division would give other shares.", "caution": "Some of these results are doubtful; see the notes after them.", "zero_of_the_shifts": "The blank only adds HfO₂ to HfO₂, which should shift nothing, yet its vacuum step lies 0.41 ± 0.05 V from that of the stack with no layer, for an unknown cause. So the zero of these shifts is unsure by about that much, and those from the blank were mostly more negative than the measured ones. This layer's mean shift is negative from the blank and positive from the stack with no layer, so the calculation doesn't show which way it moves a threshold.", "threshold_shift_of_all_cells_V": {"mean": -0.297, "standard_error": 0.068, "cells": 128, "mean_from_the_stack_with_no_layer": 0.113}, "r2SCAN": {"vacuum_step_hafnia_less_silica_eV": -1.774, "slab_gap_eV": 3.969, "highest_filled_state_shares": {"O": 0.95, "Si": 0.02, "Hf": 0.0, "Zr": 0.02, "Dy": 0.0}, "lowest_empty_state_shares": {"O": 0.36, "Si": 0.0, "Hf": 0.04, "Zr": 0.55, "Dy": 0.04}, "threshold_shift_V": 0.726, "largest_force_left_eV_per_angstrom": 0.1, "dopants": {"Dy": {"effective_coordination_number": 5.4, "oxygen_bond_angstrom": 2.263, "share_of_its_oxygens_on_Si": 0.21, "share_of_its_oxygens_on_Hf": 0.61}, "Zr": {"effective_coordination_number": 4.59, "oxygen_bond_angstrom": 2.041, "share_of_its_oxygens_on_Si": 0.35, "share_of_its_oxygens_on_Hf": 0.3}}, "Si_O_Si_bridges": 43, "oxygens_on_one_Si": 10, "O_O_bonds": 0}, "structure_from_the_learned_potentials": {"cell_angstrom": [10.5, 10.5, 30.0], "elements": "O O Si O O Si O O O O Si Si O Si O O Si Si Si O Si O O O Si Si O O O O Si Si O O O O Si O O O O O Si O Si Si O Si O O O O Si O O O O O O O O Si O Si Si Si O O Si O O O O O Hf O O O O O O Hf Hf Hf Hf O Hf Hf O O O O O O O Hf O Hf O O O O O O Hf O Hf Hf O O Hf O Hf O O O O O Hf Hf Hf O O Hf O O O Hf O O O Hf Hf O O Hf O O O O Hf Hf O O Zr Dy Dy O O Zr O O O Dy O O O Zr O O O O O O O O O Dy O O O Zr Zr Dy O Zr Dy", "tags": "100111001101111001110010100101000110100000010100001100010110011111110101211221212111122111112222212112211222112221221111111122221112212212112222111111111111111111111111111111111", "positions_angstrom": [[7.368, 7.625, 13.791], [4.109, 6.675, 7.146], [1.584, 4.051, 7.669], [9.33, 8.87, 11.703], [4.617, 4.302, 10.393], [7.464, 4.545, 12.575], [2.352, 7.379, 5.393], [8.678, 5.124, 7.286], [3.924, 1.655, 9.958], [9.282, 3.871, 9.435], [1.629, 8.667, 6.113], [5.805, 10.252, 16.257], [1.242, 6.866, 12.656], [1.051, 9.355, 9.06], [6.232, 2.254, 10.8], [1.655, 8.47, 7.739], [7.398, 9.168, 8.202], [4.392, 8.183, 10.893], [8.973, 9.91, 10.56], [0.198, 3.644, 11.631], [3.836, 0.393, 5.971], [2.869, 3.189, 7.201], [3.136, 7.121, 10.979], [0.127, 3.354, 7.505], [5.091, 10.178, 13.346], [7.943, 5.652, 5.922], [7.91, 9.407, 5.102], [10.065, 10.009, 9.31], [6.96, 10.434, 7.282], [1.174, 8.43, 10.356], [5.672, 6.67, 7.566], [6.789, 10.482, 5.661], [5.194, 10.15, 5.421], [1.999, 0.148, 9.142], [4.733, 8.946, 12.312], [5.534, 3.272, 6.327], [1.51, 7.032, 11.052], [0.074, 8.82, 5.625], [6.182, 8.06, 8.261], [6.534, 6.389, 6.234], [7.602, 4.289, 5.05], [2.514, 9.981, 5.719], [3.943, 3.288, 5.972], [4.207, 9.417, 9.802], [9.007, 8.393, 5.828], [4.663, 2.746, 10.892], [3.984, 0.674, 7.576], [2.973, 6.073, 6.14], [8.116, 2.613, 6.953], [3.692, 1.853, 5.217], [8.879, 5.183, 13.049], [1.568, 4.087, 9.303], [9.042, 3.619, 7.801], [3.614, 4.779, 5.318], [7.008, 1.477, 5.017], [7.027, 5.028, 11.094], [8.846, 6.849, 5.275], [0.439, 5.979, 10.41], [7.43, 10.286, 16.462], [8.65, 8.45, 7.426], [5.913, 5.393, 8.534], [3.6, 0.322, 9.126], [8.551, 0.862, 11.233], [7.242, 1.581, 11.857], [0.209, 4.341, 10.198], [5.743, 5.449, 10.174], [6.342, 4.898, 13.701], [5.508, 7.018, 10.604], [7.038, 2.917, 5.787], [7.615, 9.53, 9.734], [1.665, 5.462, 6.891], [6.357, 0.568, 12.783], [0.418, 5.988, 24.977], [9.191, 2.46, 21.288], [2.704, 4.16, 20.804], [8.058, 7.729, 22.968], [5.337, 0.734, 23.163], [1.468, 5.991, 21.02], [8.102, 2.477, 24.923], [3.954, 9.469, 21.287], [0.412, 2.488, 24.982], [5.235, 9.442, 19.675], [2.531, 7.74, 20.823], [10.464, 5.992, 19.671], [5.191, 5.89, 19.503], [0.41, 9.491, 24.983], [6.81, 4.228, 24.55], [7.732, 7.685, 20.945], [9.214, 9.545, 21.25], [3.909, 0.6, 19.213], [6.633, 5.941, 21.094], [6.695, 4.544, 18.986], [8.058, 4.226, 22.965], [8.102, 9.474, 24.928], [5.337, 4.234, 23.16], [1.56, 7.739, 24.554], [0.087, 0.736, 23.166], [2.638, 0.804, 20.842], [2.808, 7.745, 22.967], [3.881, 2.438, 21.342], [4.957, 6.036, 17.469], [8.058, 0.726, 22.97], [5.337, 7.737, 23.162], [9.18, 0.809, 19.254], [0.603, 7.765, 16.882], [0.085, 7.738, 23.167], [4.222, 2.484, 23.449], [6.808, 7.729, 24.553], [6.645, 9.451, 21.183], [4.058, 4.154, 19.304], [1.558, 0.738, 24.557], [8.107, 5.973, 24.923], [9.473, 2.483, 23.451], [6.703, 2.486, 20.693], [5.661, 2.482, 24.977], [2.853, 9.49, 24.927], [7.364, 2.608, 17.237], [1.062, 7.754, 19.156], [7.744, 4.216, 20.872], [10.417, 9.555, 19.578], [10.449, 2.506, 19.604], [1.445, 9.521, 20.954], [9.194, 4.272, 19.442], [7.778, 0.724, 20.812], [2.809, 4.237, 22.964], [2.858, 5.989, 24.918], [2.856, 2.492, 24.926], [9.475, 5.983, 23.451], [6.436, 7.739, 19.283], [9.199, 6.027, 21.314], [3.953, 5.998, 21.232], [9.471, 9.486, 23.454], [6.807, 0.729, 24.554], [9.022, 7.766, 19.382], [5.665, 5.982, 24.974], [4.225, 5.985, 23.445], [1.239, 0.772, 19.058], [0.087, 4.233, 23.166], [4.078, 7.116, 14.926], [2.138, 6.275, 16.571], [1.563, 4.236, 24.552], [4.221, 9.486, 23.453], [5.66, 9.482, 24.981], [2.808, 0.743, 22.971], [8.799, 1.394, 16.721], [8.242, 4.632, 17.401], [2.757, 0.568, 17.303], [3.078, 4.492, 14.369], [10.165, 2.775, 17.502], [10.125, 3.339, 13.547], [9.178, 2.127, 15.0], [6.553, 0.383, 19.145], [0.269, 7.562, 14.99], [1.376, 4.104, 16.842], [7.428, 6.472, 16.367], [9.874, 9.302, 17.454], [7.862, 2.918, 12.657], [6.161, 6.579, 14.733], [3.812, 0.528, 13.818], [1.418, 2.476, 20.991], [1.196, 2.142, 13.609], [3.838, 7.755, 19.226], [0.495, 4.682, 14.834], [2.499, 2.374, 16.204], [5.35, 9.018, 17.288], [4.068, 2.758, 12.364], [10.114, 6.019, 17.571], [7.761, 8.29, 17.546], [1.248, 4.254, 19.166], [5.598, 9.567, 14.794], [2.286, 8.977, 16.873], [3.032, 2.411, 14.038], [3.82, 7.488, 16.931], [9.445, 7.372, 13.191], [4.946, 1.032, 16.686], [2.109, 6.124, 14.405], [5.597, 2.407, 18.735]]}, "structure_after_r2SCAN": {"cell_angstrom": [10.5, 10.5, 30.0], "elements": "O O Si O O Si O O O O Si Si O Si O O Si Si Si O Si O O O Si Si O O O O Si Si O O O O Si O O O O O Si O Si Si O Si O O O O Si O O O O O O O O Si O Si Si Si O O Si O O O O O Hf O O O O O O Hf Hf Hf Hf O Hf Hf O O O O O O O Hf O Hf O O O O O O Hf O Hf Hf O O Hf O Hf O O O O O Hf Hf Hf O O Hf O O O Hf O O O Hf Hf O O Hf O O O O Hf Hf O O Zr Dy Dy O O Zr O O O Dy O O O Zr O O O O O O O O O Dy O O O Zr Zr Dy O Zr Dy", "tags": "100111001101111001110010100101000110100000010100001100010110011111110101211221212111122111112222212112211222112221221111111122221112212212112222111111111111111111111111111111111", "positions_angstrom": [[7.312, 7.431, 13.804], [4.109, 6.675, 7.146], [1.584, 4.051, 7.669], [9.292, 8.757, 11.655], [4.598, 4.207, 10.288], [7.409, 4.393, 12.57], [2.352, 7.379, 5.393], [8.678, 5.124, 7.286], [3.92, 1.542, 10.015], [9.251, 3.854, 9.427], [1.629, 8.667, 6.113], [5.93, 10.202, 16.005], [1.22, 6.761, 12.508], [1.041, 9.361, 9.041], [6.312, 2.18, 10.606], [1.655, 8.47, 7.739], [7.398, 9.168, 8.202], [4.318, 8.095, 10.768], [8.975, 9.84, 10.541], [0.215, 3.707, 11.571], [3.836, 0.393, 5.971], [2.869, 3.189, 7.201], [3.082, 7.002, 10.779], [0.127, 3.354, 7.505], [5.037, 10.089, 13.165], [7.943, 5.652, 5.922], [7.91, 9.407, 5.102], [10.044, 9.967, 9.284], [6.96, 10.434, 7.282], [1.191, 8.47, 10.361], [5.672, 6.67, 7.566], [6.789, 10.482, 5.661], [5.194, 10.15, 5.421], [1.965, 0.169, 9.106], [4.614, 8.86, 12.181], [5.534, 3.272, 6.327], [1.461, 7.002, 10.918], [0.074, 8.82, 5.625], [6.182, 8.06, 8.261], [6.534, 6.389, 6.234], [7.602, 4.289, 5.05], [2.514, 9.981, 5.719], [3.943, 3.288, 5.972], [4.137, 9.327, 9.686], [9.007, 8.393, 5.828], [4.751, 2.67, 10.805], [3.984, 0.674, 7.576], [2.973, 6.073, 6.14], [8.116, 2.613, 6.953], [3.692, 1.853, 5.217], [8.82, 5.038, 13.029], [1.567, 4.11, 9.296], [9.042, 3.619, 7.801], [3.614, 4.779, 5.318], [7.008, 1.477, 5.017], [6.945, 4.947, 11.125], [8.846, 6.849, 5.275], [0.331, 6.022, 10.262], [7.548, 10.152, 16.175], [8.65, 8.45, 7.426], [5.913, 5.393, 8.534], [3.572, 0.274, 9.096], [8.61, 0.792, 11.225], [7.241, 1.487, 11.729], [0.176, 4.369, 10.133], [5.705, 5.386, 10.153], [6.307, 4.658, 13.737], [5.466, 6.948, 10.58], [7.038, 2.917, 5.787], [7.595, 9.523, 9.735], [1.665, 5.462, 6.891], [6.293, 0.455, 12.558], [0.547, 5.9, 24.646], [9.331, 2.37, 20.974], [2.875, 4.086, 20.466], [8.188, 7.641, 22.637], [5.467, 0.645, 22.832], [1.619, 5.912, 20.733], [8.232, 2.389, 24.592], [4.093, 9.362, 20.961], [0.542, 2.4, 24.651], [5.388, 9.363, 19.361], [2.679, 7.653, 20.5], [10.616, 5.897, 19.388], [5.362, 5.794, 19.114], [0.54, 9.402, 24.652], [6.94, 4.14, 24.219], [7.865, 7.589, 20.615], [9.354, 9.467, 20.939], [4.077, 0.524, 18.922], [6.759, 5.842, 20.736], [6.851, 4.447, 18.624], [8.188, 4.138, 22.634], [8.232, 9.386, 24.598], [5.467, 4.145, 22.829], [1.69, 7.651, 24.223], [0.217, 0.648, 22.835], [2.785, 0.724, 20.522], [2.938, 7.656, 22.636], [4.036, 2.368, 21.003], [5.175, 6.062, 17.014], [8.188, 0.637, 22.639], [5.467, 7.648, 22.831], [9.339, 0.733, 18.952], [0.686, 7.696, 16.666], [0.215, 7.65, 22.836], [4.352, 2.396, 23.118], [6.938, 7.641, 24.222], [6.788, 9.357, 20.874], [4.202, 4.093, 18.919], [1.688, 0.65, 24.226], [8.237, 5.885, 24.592], [9.603, 2.395, 23.121], [6.848, 2.397, 20.369], [5.791, 2.394, 24.646], [2.983, 9.402, 24.597], [7.585, 2.42, 17.036], [1.197, 7.685, 18.884], [7.87, 4.119, 20.538], [10.564, 9.487, 19.3], [10.61, 2.431, 19.305], [1.59, 9.443, 20.663], [9.351, 4.179, 19.151], [7.916, 0.64, 20.494], [2.938, 4.148, 22.633], [2.988, 5.9, 24.587], [2.985, 2.403, 24.595], [9.605, 5.894, 23.12], [6.566, 7.651, 18.963], [9.323, 5.948, 20.996], [4.114, 5.905, 20.877], [9.601, 9.397, 23.124], [6.936, 0.64, 24.224], [9.165, 7.704, 19.064], [5.794, 5.894, 24.643], [4.355, 5.897, 23.115], [1.403, 0.681, 18.763], [0.217, 4.145, 22.835], [4.071, 7.04, 14.671], [2.23, 6.25, 16.381], [1.692, 4.148, 24.221], [4.35, 9.398, 23.122], [5.79, 9.393, 24.65], [2.938, 0.654, 22.64], [9.001, 1.162, 16.541], [8.511, 4.438, 17.073], [2.941, 0.475, 17.024], [3.035, 4.417, 14.336], [10.343, 2.689, 17.227], [10.164, 3.227, 13.433], [9.337, 1.883, 14.808], [6.719, 0.284, 18.84], [0.298, 7.458, 14.799], [1.562, 4.03, 16.571], [7.654, 6.282, 16.206], [9.977, 9.289, 17.163], [7.813, 2.784, 12.599], [6.136, 6.328, 14.756], [3.765, 0.432, 13.666], [1.574, 2.394, 20.687], [1.291, 2.109, 13.378], [3.966, 7.64, 18.884], [0.459, 4.587, 14.726], [2.635, 2.264, 15.98], [5.417, 9.008, 17.056], [4.338, 2.729, 12.34], [10.284, 5.921, 17.331], [7.881, 8.153, 17.236], [1.404, 4.179, 18.89], [5.606, 9.506, 14.587], [2.355, 8.927, 16.578], [3.107, 2.35, 13.869], [3.874, 7.492, 16.65], [9.367, 7.218, 13.103], [5.13, 1.023, 16.431], [2.136, 6.092, 14.216], [5.775, 2.318, 18.387]]}, "notes_on_the_results": {"known_limit": "Where our DFT code holds a lanthanide's 4f shell in the core, it uses pslibrary's PAW files with an added f projector. That projector was set by agreement with VASP, so a repeat in VASP isn't wholly independent. "}, "run_times": ["melt and quench of 2 cells with the learned potential PET-MAD, 64 runs (177 atoms): 2,281 to 5,021 s each on 4 vCPUs (AMD EPYC, Intel Xeon).", "r²SCAN relaxation in our DFT code, 128 runs (177 atoms): 111 to 1,542 s each on 16 vCPUs (AMD EPYC, Intel Xeon).", "HSE06 single point in our DFT code, 4 runs (177 atoms): 526 to 774 s each on 16 vCPUs (AMD EPYC)."]}